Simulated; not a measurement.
{"formula": "Mg2ScWO6", "space_group": "P1", "property": "dielectric response", "method": {"name": "r²SCAN+U (U = 3 eV on W) finite displacements for the vibrations and the Born charges, by forces and Berry phases, and HSE06 perturbation theory for the electronic permittivity, at 0 K, in its magnetic order", "program": "dft", "known_error": "In our tests of this method on magnetic insulators in which HSE06 gave a value, most of them with a U, the electronic permittivity was typically 5% from the measured one (12 crystals, whose mean errors reached 10%), and the static one typically 7% (15, many measured at room temperature, whose mean errors reached 21%), but no tested crystal had a moment on a 4d or 5d metal."}, "notes": ["Perturbation theory here doesn't take r²SCAN with spin, so the electronic permittivity is HSE06's, on the same structure.", "The indices and the reflectance, at normal incidence, hold well below the gap and above the vibrations, and the polarisability is by Clausius and Mossotti's relation. A single permittivity is a mean over directions, and the single index and the reflectance follow from the mean electronic permittivity. The principal indices are listed lowest first, and the birefringence is their spread.", "Tensors have x along a and y in the plane of a and b, and a Born tensor is that of the atom at its site's listed position, with a row for each direction of the field. An element's sites are numbered in the structure's order.", "The listed frequencies are harmonic, at Γ and transverse, with each degenerate set given once. Stability away from Γ wasn't calculated.", "The static permittivity is for a cell that keeps its shape, so it leaves out any part from a piezoelectric strain.", "The values leave out spin–orbit coupling.", "The remaining notes are on the crystal's structure and ground state.", "The gap in r²SCAN+U may be too narrow, but a U on Mo or W can also open a gap in a crystal that is really a metal.", "The magnetic orders were compared without spin–orbit coupling, which is strong on W, and can change which is lowest.", "r²SCAN+U can choose the wrong magnetic order, or give one to a crystal that really has none.", "A U can give moments to a compound with one d electron that really has none, as it does the metal SrVO₃, and VO₂, whose ions really pair."], "caution": "The crystal's structure or ground state is in some doubt; see the notes after the results.", "values": {"static_permittivity": 17.8, "electronic_permittivity": 4.14, "ionic_permittivity": 13.6, "refractive_index": 2.04, "principal_refractive_indices": [2.005, 2.045, 2.057], "birefringence": 0.053, "reflectance_below_the_gap": 0.116, "electronic_polarisability_Å3_per_formula_unit": 13.4, "static_permittivity_tensor": [[18.0, -0.4, 0.7], [-0.4, 16.2, 0.5], [0.7, 0.5, 19.3]], "electronic_permittivity_tensor": [[4.13, 0.02, -0.08], [0.02, 4.19, 0.07], [-0.08, 0.07, 4.11]], "born_charges_e": [{"site": "Mg1", "mean": 2.15, "tensor": [[2.05, 0.29, 0.06], [-0.29, 2.03, -0.02], [0.01, 0.07, 2.37]]}, {"site": "Mg2", "mean": 2.03, "tensor": [[2.25, -0.12, -0.03], [0.13, 2.23, 0.03], [0.06, -0.04, 1.62]]}, {"site": "Sc", "mean": 4.33, "tensor": [[4.35, -0.74, -0.07], [0.82, 4.28, 0.12], [-0.1, 0.14, 4.37]]}, {"site": "W", "mean": 5.95, "tensor": [[6.42, 0.55, 0.41], [-0.68, 5.62, -0.1], [0.44, -0.12, 5.8]]}, {"site": "O1", "mean": -2.44, "tensor": [[-3.29, 0.29, -1.15], [0.42, -1.73, 0.23], [-1.35, 0.18, -2.32]]}, {"site": "O2", "mean": -2.37, "tensor": [[-1.82, 0.28, 0.05], [0.19, -3.02, -1.14], [-0.07, -1.12, -2.28]]}, {"site": "O3", "mean": -2.38, "tensor": [[-1.87, 0.41, 0.23], [0.41, -2.99, -1.11], [0.32, -1.14, -2.28]]}, {"site": "O4", "mean": -2.5, "tensor": [[-3.01, 0.31, -1.14], [0.41, -1.97, 0.49], [-1.03, 0.51, -2.53]]}, {"site": "O5", "mean": -2.4, "tensor": [[-2.5, -0.68, 0.73], [-0.8, -2.33, 0.82], [0.77, 0.95, -2.37]]}, {"site": "O6", "mean": -2.36, "tensor": [[-2.58, -0.59, 0.91], [-0.6, -2.12, 0.68], [0.93, 0.57, -2.39]]}], "infrared_active_frequencies_cm-1": [199, 220, 229, 239, 246, 255, 279, 295, 303, 315, 321, 360, 363, 372, 381, 409, 411, 444, 464, 471, 511, 542, 556, 568, 603, 634, 792], "permittivity_that_each_adds": [0.24, 0.92, 0.51, 2.29, 0.83, 1.17, 0.58, 0.25, 0.81, 0.85, 0.17, 0.1, 0.79, 0.35, 0.37, 0.25, 0.21, 0.46, 0.66, 0.49, 0.33, 0.4, 0.19, 0.16, 0.02, 0.23, 0.01], "other_optical_frequencies_cm-1": [], "highest_polar_longitudinal_frequency_cm-1": 830}, "structure": {"cell": {"a": 5.166, "b": 5.197, "c": 5.532, "alpha": 62.14, "beta": 62.84, "gamma": 60.59}, "sites": [["Mg", "1a", 0, 0, 0], ["Mg", "1a", 0.5027, 0.4853, 0.504], ["Sc", "1a", 0.2915, 0.2808, 0.1383], ["W", "1a", 0.7934, 0.7929, 0.6193], ["O", "1a", 0.056, 0.696, 0.818], ["O", "1a", 0.1793, 0.5836, 0.3327], ["O", "1a", 0.4081, 0.0714, 0.8177], ["O", "1a", 0.5933, 0.8849, 0.3381], ["O", "1a", 0.683, 0.4103, 0.8231], ["O", "1a", 0.8912, 0.1808, 0.3277]], "relaxed_in": "r²SCAN+U (U = 3 eV on W)", "starting_structure": "a calculated one from the Alexandria database"}, "ground_state": {"method": "r²SCAN+U", "program": "dft", "energy_above_hull_meV_per_atom": 57, "magnetic_order": "antiferromagnetic"}, "notes_on_the_results": {"notes": ["Of the 13.6 that the ions add to the mean permittivity, 2.29 comes from the vibration at 239 cm⁻¹ (kinetic energy 84% O) and 1.17 from that at 255 cm⁻¹ (54% O and 32% Sc). The lowest vibration that adds 0.1 or more is at 199 cm⁻¹ (45% Mg, 27% W, 16% Sc and 11% O), and adds 0.24. The polar vibrations' mean frequency, weighted by what each adds and taken over inverse squares, is 290 cm⁻¹.", "The lowest optical vibration's kinetic energy is 45% Mg, 27% W, 16% Sc and 11% O, and the highest one's 99% O.", "For comparison, the crystal was relaxed again and calculated wholly in PBEsol, with a U of 6.2 eV on W. Its volume there is 0.1% smaller. Its gap on the k-mesh is then 2.31 eV. That gives a mean electronic permittivity of 4.50 and a static one of 18.2, with the lowest vibration at 195 cm⁻¹. That relaxation, and any run in PBEsol with phonons or Berry phases, count in this record's times, but not in its values.", "The remaining notes are on the crystal's structure and ground state.", "The lowest calculated mixture of competing phases rests on the fitted energy of W, with which that metal's compounds are usually off by 0.1 eV for each of its atoms, and seldom by over 0.3. Alloys and other metal-rich compounds of W are left out in r²SCAN+U, and one of them might lower the mixture."]}, "run_times": {"this_property": ["r²SCAN+U finite-difference Γ-point phonons with their ground state (20 atoms, 72 k-points, spin-polarised): 28 min on 16 vCPUs (Intel Xeon).", "r²SCAN+U single point with Berry-phase polarisation, 61 runs (20 atoms, 144 k-points, spin-polarised): 22 s to 1.7 min each on 16 vCPUs, summing to 50 min.", "HSE06 single point (20 atoms, 24 k-points, spin-polarised): 6.3 min on 16 vCPUs (Intel Xeon).", "HSE06 DFPT permittivity and Born charges with their ground state (20 atoms, 24 k-points, further k-points of its own for the field's response, spin-polarised): 8.7 min on 32 vCPUs (Intel Xeon).", "PBEsol+U single point, 4 runs (20 atoms, spin-polarised): from 13 s (24 k-points, light settings) to 27 s (48 k-points) on 4 vCPUs (AMD EPYC), summing to 78 s.", "PBEsol+U single point (20 atoms, 192 k-points, spin-polarised): 26 s on 16 vCPUs (AMD EPYC).", "PBEsol+U search for the lowest filling of the orbitals, 2 runs (20 atoms, 12 k-points, spin-polarised, light settings): 9 to 43 s each on 4 vCPUs (AMD EPYC).", "PBEsol+U relaxation (20 atoms, 48 k-points, spin-polarised, 7 steps): 24 s on 16 vCPUs (AMD EPYC).", "PBEsol+U single point with band energies, 3 runs (20 atoms, 192 k-points, spin-polarised): from 21 s (bands at 15 k-points) to 47 s (bands at 154 k-points) on 16 vCPUs (AMD EPYC), summing to 96 s.", "PBEsol+U DFPT Γ-point phonons, permittivity and Born charges with their ground state (20 atoms, 72 k-points, further k-points of its own for the field's response, spin-polarised): 2.2 min on 16 vCPUs (AMD EPYC).", "Together these used 28 vCPU-hours."]}}